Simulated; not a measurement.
{"formula": "La3InN", "space_group": "Pm-3m", "property": "vacancy", "of": {"defect": "N vacancy", "charge": 0}, "method": {"name": "r²SCAN+rVV10 supercell, relaxed in a fixed cell", "program": "dft", "known_error": "In 25 pure metals the vacancy's energy was 0.3 eV from the measured one on average and up to 1.1 eV off; no alloy or metallic compound was checked, and of magnetic compounds only two oxides, whose O vacancies were 0.3 and 0.9 eV too high."}, "notes": ["It is in a supercell of 50 atoms that repeats every 11.4 Å.", "Its cell was run without spin, so no moment was looked for.", "In the compound the chemical potential of N is at most its element's, and wherever it is lower, the vacancy costs less by as much."], "values": {"formation_energy_with_its_atom_put_in_its_element_eV": 4.23, "the_same_with_no_atom_moved_eV": 4.45, "element_as": "N₂ molecules", "change_of_net_moment_muB": null}, "structure": {"cell": {"a": 5.118}, "sites": [["La", "3c", 0, 0.5, 0.5], ["In", "1a", 0, 0, 0], ["N", "1b", 0.5, 0.5, 0.5]], "relaxed_in": "r²SCAN+rVV10", "starting_structure": "a measured one from the Crystallography Open Database"}, "ground_state": {"method": "r²SCAN+rVV10", "program": "dft", "energy_above_hull_meV_per_atom": 0, "magnetic_order": "none"}, "notes_on_the_results": {"notes": ["Relaxing moves the nearest atoms: 6 La by 0.10 Å outwards.", "A learned potential (PET-OMat) gave DFT its first guess, and found no other low minimum by pushing the atoms around this vacancy."]}, "run_times": {"this_property": ["The learned potential PET-OMat, relaxations of a supercell with a vacancy (49 atoms, 1 defect position): 19 s on 16 vCPUs (Intel Xeon).", "r²SCAN+rVV10 relaxation in a fixed cell, 2 runs (18 k-points): 52 s (50 atoms, 4 steps) and 56 s (49 atoms, 3 steps) on 16 vCPUs (AMD EPYC).", "r²SCAN+rVV10 single point, 3 runs: from 23 s (5 atoms, 1,200 k-points) to 2.9 min (49 atoms, 120 k-points) on 16 vCPUs (AMD EPYC), summing to 3.9 min.", "r²SCAN+rVV10 single point (5 atoms, 180 k-points): 17 s on 4 vCPUs (AMD EPYC).", "Together these used 97 vCPU-minutes.", "Its runs, timed or not, include those on the perfect crystal, but not any shared ones behind its element's energy."]}}